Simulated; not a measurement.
{"formula": "BN", "space_group": "F-43m", "property": "the elastic constants, and the bulk, shear and Young's moduli", "method": {"name": "small strains, starting from the crystal as relaxed in MS2", "program": "VASP 6.6.1", "run_in": "MS2", "as_run": ["VASP strained the relaxed crystal, in MS2."], "in_general": "The cell is strained slightly along each independent direction, its atoms are relaxed, and the elastic constants are read from the stresses, in the ground state's own method and magnetic order. The moduli are Hill's means for a dense polycrystal at 0 K. They say how a perfect crystal gives at first, and nothing of when it yields or breaks. Our DFT code, VASP or ABINIT gives the forces and stresses, and our own scripts fit the constants to them. Outside our DFT code they also relax the atoms, and they correct VASP's stress for its cutoff."}, "notes": ["VASP strained the relaxed crystal, in MS2."], "structure": {"cell": {"a": 3.602}, "sites": [["B", "4a", 0, 0, 0], ["N", "4c", 0.25, 0.25, 0.25]], "relaxed_in": "MS2", "starting_structure": "a measured one from the Crystallography Open Database"}, "values": {"bulk_modulus_in_GPa": 397, "shear_modulus_in_GPa": 409, "Young's_modulus_in_GPa": 913}, "notes_on_the_results": {"notes": ["Elastic constants in GPa (atoms relaxed under strains of about 1%): C₁₁ = 832, C₁₂ = 180, C₄₄ = 475.", "A polycrystal, by Hill's mean: bulk modulus 397 GPa, shear modulus 409 GPa, Young's modulus 913 GPa, Poisson's ratio 0.12."]}, "run_times": {"this_calculation": ["The learned potential PET-OMat, finite-difference Hessian to precondition DFT's relaxation, 2 runs (2 atoms): 10 s each on 4 vCPUs (AMD EPYC).", "VASP, MS2 relaxation in a fixed cell for the elastic constants, 2 runs (2 atoms, 11×11×11 k-mesh): 21 s (2 steps) and 29 s (3 steps) on 4 vCPUs (AMD EPYC).", "Together these used 4.7 vCPU-minutes."]}}